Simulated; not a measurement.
{"material": "amorphous In₅₉Si₂₇Ga₁₄ oxide", "family": "amorphous oxide semiconductors", "design": {"base": "In", "second": "Ga", "second_percent": 14, "third": "Si", "third_percent": 27, "fourth": null, "fourth_percent": 0}, "nominal_atomic_percent": {"Ga": 5.31, "In": 22.39, "O": 62.05, "Si": 10.25}, "method": "The learned potential PET-MAD-S 1.6 cooled 6 melts of about 101 atoms (starting temperature 3300 to 4100 K) at 73 to 90 K/ps, with its pressure corrected to DFT's, to 45% of their starting temperature, and then to 300 K in a few ps. r²SCAN+rVV10 then relaxed each glass's atoms and volume at 0 K. Springs kept the hot anions from pairing. So fast a quench leaves more disorder than a real glass has, and the composition may really crystallise or unmix. VASP then calculated the cells in r²SCAN+rVV10 at one k-point, without spin. A cell counts as relaxed if no force is over 0.15 eV/Å. A learned potential proposes how the ions follow a strain or a field, and directions in which it slides are pinned. That can leave one cell's modulus a fifth too high. The moduli are Voigt's averages, an upper bound. Neighbours are counted within 1.32 times the cation's usual distance to its three nearest anions, and their means are over the cations. The mean bond length averages each kind of bond's median. The formation energy is from the elements' crystals and molecules, whose runs had their own cutoff and k-meshes, with no correction. The electrons' responses are plain r²SCAN's. ε∞ is from our DFT code, by perturbation theory on a 3×3×3 mesh, with the cells as VASP had relaxed them. The ions' part of κ is VASP's, with Born charges from a finite field at one k-point. The spectrum is VASP's, of independent electrons on a 3×3×3 mesh, with the empty bands raised by HSE06's shift. Tauc's line is fitted where α is 30,000 to 200,000 per cm, and no gap is given where it ends well below the cells' lowest transitions. The index is at 633 nm, from our DFT code's ε∞, with that spectrum's dispersion.", "check_against_measurements": {"summary": "Against measurements on dense films and bulk glasses of oxides and oxynitrides, this method's mean error, and its root-mean-square error in a change, were: density 1% low and 5% (45 cases); Young's modulus 18% low and 21% (29 cases); index 1% high and 3% (34 cases); dielectric constant κ 3% low and 37% (76 cases); Tauc gap 13% low and 23% (31 cases, and 1 with no value). Over amorphous materials of all sorts, they were 1% high and 2% for 50 bond lengths, and 1% high and 13% for 53 coordination numbers. No formation energy or thermal conductivity was compared. Those cases had ε∞ from VASP's finite field at one k-point, so the index and κ with our DFT code's ε∞ haven't been compared with measurements.", "properties": {"density": {"bar": "met", "least_change_taken_as_resolved": "12%"}, "Young's modulus": {"bar": "missed, with an error in a change of 21% (23% among films), against a bar of 11% and 64% for predicting no change", "least_change_taken_as_resolved": "26%"}, "refractive index": {"bar": "missed, with an error in a change of 4.1% among films, against a bar of 3.5% and 19% for predicting no change", "least_change_taken_as_resolved": "7%"}, "dielectric constant κ": {"bar": "missed, with an error in a change of 37% (45% among films), against a bar of 15% and 90% for predicting no change", "least_change_taken_as_resolved": "57%"}, "mean bond length": {"bar": "missed, with an error in a change of 2.7% among films, against a bar of 2% and 22% for predicting no change", "least_change_taken_as_resolved": "4%"}, "mean coordination number": {"bar": "missed, with an error in a change of 13% (15% among films), against a bar of 10% and 69% for predicting no change", "least_change_taken_as_resolved": "17%"}}}, "density_g_per_cm3": {"mean": 5.463, "standard_error": 0.043, "cells": 5}, "youngs_modulus_gpa": {"mean": 84.156, "standard_error": 5.162, "cells": 5}, "refractive_index": {"mean": 1.932, "standard_error": 0.009, "cells": 4}, "static_dielectric_constant": {"mean": 13.155, "standard_error": 0.84, "cells": 4}, "mean_coordination": {"mean": 5.037, "standard_error": 0.018, "cells": 5}, "mean_bond_length_angstrom": {"mean": 2.01, "standard_error": 0.004, "cells": 5}, "formation_energy_ev_per_atom": {"mean": -2.16, "standard_error": 0.007, "cells": 5}, "reuss_lower_bound_on_youngs_modulus_gpa": 70.129, "neighbours": {"Ga": {"O": {"number": 4.333, "median_distance_angstrom": 1.874}}, "In": {"O": {"number": 5.646, "median_distance_angstrom": 2.155}}, "O": {"Ga": {"number": 0.375, "median_distance_angstrom": 1.874}, "In": {"number": 2.045, "median_distance_angstrom": 2.155}, "Si": {"number": 0.663, "median_distance_angstrom": 1.64}}, "Si": {"O": {"number": 4.059, "median_distance_angstrom": 1.64}}}, "notes_on_the_results": {"remarks": ["Cell 5 gave no relaxation. The relaxation stalled.", "HSE06's highest filled and lowest empty levels at Γ, which may be a defect's, lie 3.12, 2.84, 2.91, 3.12 eV apart in the cells. It puts the six levels on each side of the gap 1.15 eV further apart, on average, than r²SCAN does.", "No Tauc gap is given, since the fitted line ends below the cells' lowest transitions.", "The cells' own indices are 1.949, 1.937, 1.937, 1.905, and those cells' mean density is 5.477 g/cm³."]}, "run_times": ["r²SCAN response to a field in our DFT code, 4 runs (100 to 103 atoms): 27 to 29 s each on one H100."]}